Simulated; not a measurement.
{"formula": "NbAl3", "space_group": "I4/mmm", "property": "relaxed structure and ground state", "method": {"name": "rVV10", "program": "VASP 6.6.1", "in_general": "The crystal is relaxed with density functional theory in VASP, a plane-wave PAW code, using rVV10, a nonlocal van der Waals functional, with spin. DFT starts from a learned potential's guess (PET-MAD or PET-OMat) where that lies near the starting structure, and from the starting structure too where the guess goes far. A few collinear magnetic orders are tried wherever a moment survives, and the relaxation keeps the starting symmetry unless such an order lowers it. All this is at 0 K, for perfectly ordered crystals, without zero-point energy, spin–orbit coupling or a Hubbard U. VASP gives the energies, forces and stresses, and our own optimiser moves the atoms and the cell, with the stress corrected for the finite cutoff."}, "structure": {"cell": {"a": 3.857, "c": 8.648}, "sites": [["Nb", "2a", 0, 0, 0], ["Al", "2b", 0, 0, 0.5], ["Al", "4d", 0, 0.5, 0.25]], "relaxed_in": "rVV10", "starting_structure": "a calculated one from the Materials Project", "before_relaxation": {"space_group": "I4/mmm", "cell": {"a": 3.834, "c": 8.585}, "sites": [["Nb", "2a", 0, 0, 0], ["Al", "2b", 0, 0, 0.5], ["Al", "4d", 0, 0.5, 0.25]]}}, "values": {"volume_Å3_per_atom": 16.08, "density_g_per_cm3": 4.49, "formation_energy_eV_per_atom": -0.421, "band_gap_eV": 0.0, "magnetic_order": "none"}, "notes_on_the_results": {"notes": ["Relaxed NbAl₃: space group I4/mmm, 4 atoms in the primitive cell, 16.08 Å³ per atom, 4.49 g/cm³", "Neighbours: Nb has 12 Al (4 at 2.73 and 8 at 2.90 Å) [cuboctahedron]. Al1 has 4 Nb at 2.73 Å and 8 Al at 2.90 Å [cuboctahedron]. Al2 has 8 Al (4 at 2.73 and 4 at 2.90 Å) and 4 Nb at 2.90 Å [cuboctahedron]. The shortest Nb–Nb distance is 3.86 Å.", "Formation energy: −0.421 eV per atom, from bcc Nb (space group Im-3m) and fcc Al (space group Fm-3m).", "Magnetism: no moments survive from a start with parallel spins.", "Band gap (rVV10): none, as the valence and conduction bands overlap, by at least 0.32 eV. The density of states at the Fermi level, averaged over about 0.1 eV, is 0.16 per eV per atom."]}, "run_times": {"this_calculation": ["VASP, rVV10 single point (4 atoms, 75 k-points, spin-polarised, light settings): 19 s on 16 vCPUs (AMD EPYC).", "The learned potential PET-OMat, finite-difference Hessian to precondition DFT's relaxation, 2 runs (4 atoms): 10 s each on 4 vCPUs (AMD EPYC).", "VASP, rVV10 relaxation, 2 runs (4 atoms, 3 steps): 45 s (288 k-points) and 70 s (1,728 k-points) on 16 vCPUs (AMD EPYC).", "VASP, rVV10 single point with band energies (4 atoms, 800 k-points, bands at 737 k-points): 51 s on 16 vCPUs (AMD EPYC).", "Together these used 51 vCPU-minutes."]}}